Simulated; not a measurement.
{"formula": "HfZnGaAl", "space_group": "Pmmm", "property": "phonon-limited electrical resistivity", "method": {"name": "Harmonic phonons and their coupling to the electrons by linear response in PBEsol, with spin–orbit coupling, and then the Boltzmann equation, whose result our own script scales to the converged plasma energy", "program": "dft", "known_error": "In our tests on 16 heavy metals it gave 0.6 to 1.3 times the measured resistivities, and typically 0.85 times."}, "notes": ["Ga and Al are ordered here on sites with like surroundings, over which a real sample may mix them at random. The resistivity is the ordered model's. Scattering by disorder is left out, and can far outweigh the phonons', so the disordered alloy's may be many times higher.", "The mesh of phonons stands for a supercell 12 Å wide. The electrons' smearing of 0.4 eV, with which the phonons were calculated, can hide a weak charge-density wave. For the sums over the Fermi surface, the phonons and their coupling were interpolated onto a much denser mesh.", "The resistivity that is given without an axis is the inverse of the conductivity's mean over directions, the mean free path is a mean too, and the plasma energy a root mean square.", "In our tests on 19 superconductors, which were without spin–orbit coupling, λ in PBEsol missed the value inferred from experiment by a factor of 1.4 on average.", "It's in PBEsol since we don't run r²SCAN's linear response with spin–orbit coupling."], "caution": "Some of these results are doubtful; see the notes after them.", "values": {"resistivity_300K_microohm_cm": 7.4, "resistivity_by_axis_300K_microohm_cm": {"a": 6.9, "b": 7.9, "c": 7.5}, "resistivity_rise_300K_percent_per_K": 0.37, "resistivity_77K_microohm_cm": 1.1, "resistivity_of_8nm_wire_along_best_of_three_axes_300K_microohm_cm": 26, "current_weighted_mean_free_path_300K_nm": 20, "drude_lifetime_300K_fs": 19, "electronic_thermal_conductivity_by_wiedemann_franz_300K_W_per_m_K": 99, "plasma_energy_eV": 5.9, "plasma_energy_by_axis_eV": {"a": 6.1, "b": 5.7, "c": 5.8}, "root_mean_square_fermi_speed_1e6_m_per_s": 0.93, "states_of_both_spins_at_fermi_level_per_eV_per_atom": 0.24, "electron_phonon_coupling_lambda": 0.21, "transport_electron_phonon_coupling": 0.23, "phonon_energy_below_which_half_of_the_transport_coupling_lies_meV": 16, "phonon_energy_below_which_half_of_the_resistivity_at_77K_lies_meV": 15}, "structure": {"cell": {"a": 3.989, "b": 4.009, "c": 4.05}, "sites": [["Hf", "1a", 0, 0, 0], ["Zn", "1g", 0, 0.5, 0.5], ["Ga", "1f", 0.5, 0.5, 0], ["Al", "1d", 0.5, 0, 0.5]], "relaxed_in": "r²SCAN", "starting_structure": "a calculated one from the Alexandria database"}, "ground_state": {"method": "r²SCAN", "program": "dft", "energy_above_hull_meV_per_atom": 2, "magnetic_order": "none"}, "notes_on_the_results": {"notes": ["The values aren't for the structure given, but for the one to which it relaxes again in PBEsol without spin–orbit coupling, where its volume is 1.3% smaller.", "In μΩ cm, the resistivity is 1207 times the transport coupling, λ_tr, over the square of the plasma energy in eV, times 0.95 for how fully 300 K excites the phonons, and times 0.97 for the rest: the current favours the states that scatter least, and the bands change within kT of the Fermi level. The rise with temperature and the value at 77 K are by Ziman's formula, which at 77 K lay 10 to 80% above the full Boltzmann equation in our tests.", "The wire is a square one along a, the best of three directions at right angles, whose walls scatter every electron diffusely. Wires in other directions may differ: in our two tests on cubic metals, they gave up to 7% more in NiAl, and about twice as much in ReO₃.", "The mean free path isn't scaled to the converged plasma energy, and its convergence with the mesh for the Fermi surface wasn't checked. With an eighth of the points on the mesh for the Fermi surface, the resistivity comes out within 1%, and the wire's differs by under 1%. The full mesh's density of states is within 3% of the converged one. The phonons' own mesh wasn't refined. The phonons were calculated directly at none of the wavevectors that would double the primitive cell, so an instability there could be missed."]}, "run_times": {"this_property": ["PBEsol single point (4 atoms, 128 k-points): 7 s on 4 vCPUs (Intel Xeon).", "PBEsol relaxation (4 atoms, 588 k-points, 5 steps): 20 s on 4 vCPUs (Intel Xeon).", "PBEsol relaxation (4 atoms, 3,168 k-points, 5 steps): 13 s on 16 vCPUs (Intel Xeon).", "PBEsol+SOC DFPT electron–phonon coupling with its ground state, Boltzmann resistivity and Eliashberg equations (4 atoms, 9×9×9 k-mesh, 3×3×3 q-mesh, 22×22×22 fine k- and q-mesh): 13 min on 60 vCPUs (Intel Xeon).", "Together these used 13 vCPU-hours."]}}